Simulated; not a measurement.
{"material": "amorphous GeO₂", "defect": "Hf in place of Ge", "method": "These results are calculated by density functional theory, in the hybrid HSE06 unless a key names another functional. The film is modelled by 6 periodic cells, with no surface, which were chosen from 11 for a low energy and a wide gap. First the learned potential PET-MAD-S 1.6 quenched them from the melt at about 60 K/ps, with springs to keep hot anions from pairing. r²SCAN then aged each by keeping whichever of over 100 local disturbances lowered it, and r²SCAN+rVV10 relaxed it to zero stress. Plain r²SCAN then relaxed its atoms once more. Each site is a random Ge atom of a cell. The film only relaxes about the defect, and isn't melted or annealed with it, so an impurity that was there during growth may be bonded otherwise. Our plane-wave PAW DFT code relaxed each charge at fixed volume and spin, first in r²SCAN (500 eV) from distorted starts and from the neighbouring charges' structures, and then in HSE06 (450 eV) from the best of those, at the k-point (¼, ¼, ¼), with Γ too for the band edges. Spin–orbit coupling and zero-point motion are left out. Charged cells have Kumagai and Oba's correction, and vertical levels that of Gake et al., both in our own code, with the film's dielectric constants from perturbation theory in r²SCAN, at Γ in one to three of its cells.", "known_error": "In our tests, mostly on vacancies, H and main-group guests in oxides and nitrides, a site's thermodynamic level in HSE06 moved by 0.05 eV in VASP at the same structures (root mean square), by 0.2 in a cell four times as large, and by 0.2 with 60% more starts, which moved a mean of six sites by 0.1. Most hardly moved, and a few by 1 eV or more. Those starts moved HSE06's vertical levels by 0.4 eV, and formation energies in both HSE06 and r²SCAN by 0.2, apart from two sites in Si₃N₄. Where we compared them, HSE06's gaps of such cells lay from about 1.5 eV under measured ones (SiO₂ and AlN) to about 1 over (Nb₂O₅), so whether a level near an edge is in a real film's gap isn't settled.", "check_against_measurements": "In HSE06, eleven vertical levels in amorphous oxides were 0.9 eV from measured absorption, photoemission and detrapping energies (root mean square), which misses our bar of 0.6, though an absorption also has the attraction that these leave out. The error in a change was 1.2 eV, against 2.1 for predicting none. HSE06's thermodynamic levels in two silicate glasses failed against redox potentials in melts: under 80% of pairs were in order, and changes were worse than predicting none. A melt compensates each charge and these cells don't, and the errors follow the defect's charge, by about 1 eV for each unit.", "definitions": "A level is the Fermi level at which two relaxed charges are equal in energy, whatever barrier lies between them. A vertical level keeps the atoms of its first charge, and has no attraction between electron and hole. Each method's edges are its own highest filled and lowest empty levels of the same cell with nothing added. They can be tail states, and they and the film's own traps can lie on the miscoordinated atoms that a fast quench leaves. U is the level at which a charge gains an electron less that at which it loses one. It is given only at sites where every carrier is on or beside the defect, and the spin on the Hf changes in both steps with no bond between anions made or broken, so its mean needn't be the difference of the mean levels. A carrier counts as spread if under about half of it lies in a sphere of 15 atoms' volume. So small a cell can't hold a shallow, hydrogen-like state. A state with no unpaired electron is spin-restricted. Each method has its own state of each charge, which is the lowest that it found, except that one with a spread carrier has to be 0.7 eV lower to count, and one with a carrier trapped elsewhere 0.5 eV. Charges that weren't tried can be lower, as the film itself can trap further carriers. A bond is any contact within 0.45 Å of the covalent radii's sum that no third atom bridges at over 80°. Formation energies have the Fermi level at the method's own valence edge, and exchange atoms with hcp Hf and Ge. They leave out what the glass itself gained, where undoing the defect shows a gain. If the Hf held all the change, its formal valence would be the charge plus 4. An atom's spin or share is that in its Voronoi cell.", "charges_tried": ["+1", "0", "−1"], "site": "1 of 6", "place_angstrom": [11.09, 4.19, 6.23], "bonds_of_the_Ge_that_was_there_in_r2scan": "O at 1.74, O at 1.74, O at 1.76, O at 1.76 Å", "the_host_cells_atoms_by_number_of_bonds_in_r2scan": {"Ge": {"4": 36}, "O": {"2": 72}}, "structure_before_relaxing_made_from_the_r2scan_host": {"lattice_angstrom": [[11.444, -0.068, -0.373], [-0.068, 12.42, 0.459], [-0.373, 0.459, 12.699]], "positions_angstrom": {"Ge1": [3.76, 1.46, 8.54], "Ge2": [0.64, 10.19, 10.14], "Ge3": [9.76, 11.11, 5.65], "Ge4": [7.08, 12.01, 9.67], "Ge5": [5.91, 4.74, 8.58], "Ge6": [6.96, 0.12, 1.42], "Ge7": [3.32, 8.8, 7.38], "Ge8": [0.88, 7.41, 3.14], "Ge9": [10.49, 8.45, 7.55], "Ge10": [5.76, 1.45, 11.22], "Ge11": [6.03, 5.96, 5.7], "Ge12": [4.54, 4.21, 11.34], "Ge13": [0.27, 11.69, 3.42], "Ge14": [8.16, 3.76, 5.12], "Ge15": [1.44, 3.83, 12.11], "Ge16": [4.86, 7.42, 12.42], "Ge17": [2.68, 9.98, 2.54], "Ge18": [5.54, 9.24, 9.69], "Ge19": [-0.17, 1.21, 6.78], "Ge20": [9.24, 10.26, 10.93], "Ge21": [9.39, 7.96, 2.38], "Ge22": [6.57, 2.08, 7.36], "Ge23": [7.41, 10.18, 3.67], "Ge24": [11.04, 1.77, 0.88], "Ge25": [1.26, 6.89, 6.11], "Ge26": [7.54, 7.35, 8.1], "Ge27": [8.21, 2.91, 2.11], "Ge28": [0.89, 6.27, 0.23], "Ge29": [9.81, 11.58, 0.73], "Ge30": [2.2, 9.34, 12.5], "Ge31": [4.9, 8.51, 4.62], "Ge32": [7.41, 5.89, 1.35], "Ge33": [0.74, 2.91, 9.08], "Ge34": [9.13, 7.42, 12.09], "Ge35": [1.94, 11.64, 7.79], "O36": [2.0, 11.35, 3.38], "O37": [0.73, 11.54, 9.04], "O38": [10.75, 7.72, 3.42], "O39": [8.85, 8.56, 10.79], "O40": [8.56, 11.0, 12.35], "O41": [9.99, 7.98, 0.74], "O42": [-0.13, 2.69, 5.87], "O43": [2.2, 10.05, 10.9], "O44": [10.34, 1.03, 12.32], "O45": [4.0, 8.82, 8.98], "O46": [7.2, 0.84, 10.44], "O47": [-0.19, 7.68, 6.62], "O48": [9.27, 7.39, 8.2], "O49": [3.12, 3.36, 11.92], "O50": [4.82, 2.18, 7.36], "O51": [8.93, 3.19, 3.67], "O52": [0.53, 3.16, 10.78], "O53": [8.59, 9.48, 2.59], "O54": [8.43, 6.52, 2.62], "O55": [9.79, 12.65, 6.44], "O56": [5.65, 8.4, 11.22], "O57": [6.99, 0.42, 7.7], "O58": [0.75, 5.27, 5.72], "O59": [0.22, 4.37, 8.26], "O60": [11.0, 10.74, 1.7], "O61": [6.97, 1.68, 2.2], "O62": [11.59, 8.7, 8.89], "O63": [5.23, 5.09, 7.0], "O64": [6.9, 4.88, 4.66], "O65": [10.4, 6.26, 11.86], "O66": [4.81, 5.71, 12.12], "O67": [1.22, 12.79, 6.71], "O68": [9.61, 2.77, 1.06], "O69": [6.83, 8.86, 8.59], "O70": [6.88, 6.09, 9.13], "O71": [2.57, 7.23, 7.22], "O72": [4.83, 6.77, 4.71], "O73": [4.55, 9.16, 6.2], "O74": [8.69, -0.15, 1.33], "O75": [0.0, 0.98, 2.76], "O76": [1.9, 7.39, 4.55], "O77": [6.58, 8.83, 4.34], "O78": [4.05, 9.3, 3.34], "O79": [2.1, 10.03, 7.13], "O80": [0.99, 2.8, 0.84], "O81": [7.37, 2.39, 5.86], "O82": [7.71, 6.5, 12.42], "O83": [2.35, 2.47, 8.58], "O84": [0.73, 8.37, 12.38], "O85": [6.99, 3.35, 8.51], "O86": [9.37, 4.56, 6.12], "O87": [4.39, 1.25, 10.16], "O88": [9.79, 9.9, 6.9], "O89": [6.29, 11.24, 2.87], "O90": [8.56, 11.1, 9.56], "O91": [7.15, 7.08, 6.42], "O92": [11.1, 10.93, 4.53], "O93": [5.89, 3.14, 11.66], "O94": [1.48, 8.75, 2.23], "O95": [4.52, 4.48, 9.6], "O96": [3.01, 10.24, 0.84], "O97": [10.94, 10.61, 10.99], "O98": [3.29, 8.02, 12.79], "O99": [8.21, 11.12, 4.89], "O100": [0.92, 6.08, 1.99], "O101": [5.96, 0.07, 0.0], "O102": [3.44, 12.25, 8.41], "O103": [5.73, 10.94, 10.03], "O104": [7.15, 4.21, 1.62], "O105": [1.58, 5.57, 12.19], "O106": [-0.32, 1.65, 8.48], "O107": [6.05, 6.98, 1.27], "Hf108": [11.09, 4.19, 6.23]}}, "gap_in_hse06_ev": 5.41, "gap_in_r2scan_ev": 4.13, "levels": [{"charges": "+1/0", "above_valence_edge_in_hse06_ev": 0.63, "below_conduction_edge_in_hse06_ev": 4.78, "above_valence_edge_in_r2scan_ev": -0.14, "notes_on_hse06": ["Here the spin changes on the atoms beside the Hf, and hardly on the Hf itself."]}, {"charges": "0/−1", "above_valence_edge_in_hse06_ev": 6.07, "below_conduction_edge_in_hse06_ev": -0.66, "notes_on_hse06": ["Here it lies above the conduction edge, so charge −1 is at best metastable.", "Here a carrier lies mainly on the film's atoms beyond the defect's first neighbours at charge −1, in a trap that the film has anyway or that the defect made."]}], "vertical_levels": [{"from_charge": "+1", "to_charge": "0", "above_valence_edge_in_hse06_ev": 2.58, "below_conduction_edge_in_hse06_ev": 2.83}], "states_in_hse06": [{"charge": "+1", "unpaired_electrons": 1, "carriers": "on or beside the defect", "lowest_of_the_charges_tried_at_fermi_levels": "below 0.63 eV", "formation_energy_in_r2scan_ev": -4.89, "correction_included_in_hse06_ev": 0.45, "bonds_of_the_added_Hf": "O at 1.90, O at 1.97, O at 1.99, O at 2.17, O at 2.22 Å", "atoms_with_most_spin": [{"atom": "O42", "spin": 0.84, "from_the_added_atom_angstrom": 2.2, "bonds": "Ge at 1.86, Hf at 2.17 Å"}, {"atom": "O86", "spin": 0.16, "from_the_added_atom_angstrom": 2.0, "bonds": "Ge at 1.75, Hf at 1.97 Å"}], "other_minima": [{"uncorrected_energy_over_this_in_hse06_ev": 0.23, "unpaired_electrons": 1}], "unpaired_electrons_tried_in_either_method": [1], "starts": {"HSE06": 3, "r²SCAN": 9}, "largest_force_ev_per_angstrom": 0.031, "relaxed_positions_of_atoms_that_moved_over_0.15_angstrom": {"Ge1": [3.66, 1.46, 8.67], "Ge7": [3.42, 8.97, 7.29], "Ge9": [10.52, 8.21, 7.49], "Ge14": [7.87, 3.64, 5.06], "Ge15": [1.49, 3.83, 12.28], "Ge19": [-0.28, 1.15, 7.05], "Ge22": [6.41, 2.01, 7.3], "Ge25": [1.56, 6.71, 6.1], "Ge33": [0.67, 2.83, 9.37], "O37": [0.59, 11.42, 8.86], "O38": [10.72, 7.56, 3.49], "O42": [-0.42, 2.8, 6.21], "O45": [4.08, 8.96, 8.88], "O47": [-0.1, 7.01, 6.89], "O48": [9.24, 7.17, 8.07], "O49": [3.17, 3.4, 12.07], "O50": [4.67, 2.14, 7.43], "O51": [8.77, 3.15, 3.67], "O52": [0.59, 2.95, 11.07], "O55": [9.81, 12.47, 6.65], "O58": [1.18, 5.04, 5.97], "O59": [0.09, 4.33, 8.7], "O63": [5.08, 5.12, 6.99], "O64": [6.69, 4.84, 4.62], "O67": [1.18, 13.02, 6.84], "O71": [2.7, 7.38, 7.2], "O73": [4.6, 9.31, 6.08], "O79": [2.16, 10.16, 7.0], "O80": [1.02, 2.9, 1.03], "O81": [7.02, 2.27, 5.7], "O83": [2.23, 2.44, 8.71], "O85": [6.91, 3.34, 8.34], "O86": [9.06, 4.28, 6.17], "O88": [9.97, 9.54, 6.56], "O92": [11.22, 11.06, 4.58], "O94": [1.34, 8.87, 2.36], "O98": [3.29, 8.02, 12.61], "O102": [3.32, 12.24, 8.56], "O106": [-0.41, 1.6, 8.72], "Hf108": [10.92, 4.77, 6.61]}}, {"charge": "0", "unpaired_electrons": 0, "lowest_of_the_charges_tried_at_fermi_levels": "above 0.63 eV", "formation_energy_in_r2scan_ev": -5.03, "bonds_of_the_added_Hf": "O at 1.93, O at 1.93, O at 1.99, O at 2.01, O at 2.49 Å", "unpaired_electrons_tried_in_either_method": [0], "starts": {"HSE06": 2, "r²SCAN": 7}, "largest_force_ev_per_angstrom": 0.019, "relaxed_positions_of_atoms_that_moved_over_0.15_angstrom": {"Ge2": [0.61, 10.05, 10.03], "Ge3": [9.87, 10.95, 5.66], "Ge7": [3.43, 8.92, 7.29], "Ge9": [10.54, 8.12, 7.48], "Ge11": [5.84, 5.96, 5.67], "Ge14": [7.93, 3.81, 5.08], "Ge19": [-0.24, 1.13, 6.95], "Ge25": [1.53, 6.72, 6.11], "Ge33": [0.71, 2.79, 9.27], "O37": [0.64, 11.34, 8.89], "O42": [-0.45, 2.65, 6.17], "O43": [2.17, 9.93, 10.79], "O45": [4.07, 8.94, 8.89], "O47": [-0.09, 6.96, 6.88], "O48": [9.2, 7.22, 8.13], "O49": [3.17, 3.39, 12.06], "O51": [8.8, 3.28, 3.68], "O52": [0.6, 2.98, 10.98], "O55": [9.87, 12.35, 6.69], "O58": [1.23, 5.06, 5.79], "O59": [0.13, 4.26, 8.56], "O62": [11.58, 8.52, 8.82], "O63": [5.08, 5.09, 6.98], "O64": [6.61, 4.86, 4.58], "O71": [2.74, 7.31, 7.2], "O72": [4.68, 6.85, 4.72], "O73": [4.61, 9.3, 6.09], "O79": [2.17, 10.09, 7.0], "O80": [1.01, 2.86, 0.98], "O81": [7.18, 2.38, 5.77], "O86": [9.03, 4.67, 6.09], "O88": [10.0, 9.46, 6.54], "O91": [6.99, 7.07, 6.39], "O94": [1.37, 8.85, 2.31], "O102": [3.35, 12.2, 8.54], "O106": [-0.28, 1.48, 8.68], "Hf108": [10.99, 4.44, 6.36]}}, {"charge": "−1", "unpaired_electrons": 1, "carriers": "some trapped elsewhere in the film", "correction_included_in_hse06_ev": 0.15, "bonds_of_the_added_Hf": "O at 1.96, O at 1.96, O at 2.00, O at 2.02, O at 2.19 Å", "atoms_with_most_spin": [{"atom": "Ge25", "spin": 0.47, "from_the_added_atom_angstrom": 3.1, "bonds": "O at 1.76, O at 1.82, O at 1.86, O at 2.11 Å"}, {"atom": "O76", "spin": 0.14, "from_the_added_atom_angstrom": 4.5, "bonds": "Ge at 1.71, Ge at 1.86 Å"}, {"atom": "O47", "spin": 0.13, "from_the_added_atom_angstrom": 2.2, "bonds": "Ge at 1.72, Ge at 2.11, Hf at 2.19 Å"}, {"atom": "O71", "spin": 0.1, "from_the_added_atom_angstrom": 4.2, "bonds": "Ge at 1.73, Ge at 1.82 Å"}], "other_minima": [{"uncorrected_energy_over_this_in_hse06_ev": -0.08, "unpaired_electrons": 1, "carriers": "some spread over the cell"}], "unpaired_electrons_tried_in_either_method": [1], "starts": {"HSE06": 3, "r²SCAN": 7}, "largest_force_ev_per_angstrom": 0.025, "relaxed_positions_of_atoms_that_moved_over_0.15_angstrom": {"Ge2": [0.62, 10.04, 10.06], "Ge3": [9.89, 10.92, 5.73], "Ge5": [5.74, 4.72, 8.55], "Ge7": [3.39, 8.91, 7.21], "Ge8": [1.01, 7.31, 2.95], "Ge9": [10.44, 8.08, 7.62], "Ge14": [7.98, 3.8, 5.15], "Ge19": [-0.24, 1.19, 6.94], "Ge25": [1.36, 6.97, 5.88], "Ge26": [7.35, 7.33, 8.12], "Ge28": [0.83, 6.22, 0.03], "Ge33": [0.71, 2.74, 9.3], "O37": [0.65, 11.28, 8.86], "O38": [10.89, 7.59, 3.32], "O39": [8.74, 8.67, 10.83], "O42": [-0.43, 2.74, 6.25], "O45": [3.93, 9.04, 8.86], "O47": [-0.32, 6.81, 7.15], "O48": [9.05, 7.37, 8.39], "O49": [3.18, 3.39, 12.13], "O52": [0.65, 2.78, 11.03], "O53": [8.75, 9.47, 2.65], "O55": [9.89, 12.38, 6.67], "O56": [5.49, 8.46, 11.19], "O58": [1.08, 5.23, 5.76], "O59": [0.17, 4.26, 8.69], "O62": [11.53, 8.51, 8.92], "O63": [5.08, 5.06, 6.97], "O64": [6.68, 4.84, 4.62], "O65": [10.31, 6.29, 11.7], "O67": [1.22, 12.92, 6.8], "O70": [6.63, 6.1, 9.14], "O71": [2.74, 7.32, 7.02], "O73": [4.66, 9.28, 6.08], "O76": [2.16, 7.16, 4.22], "O77": [6.63, 8.77, 4.2], "O79": [2.22, 10.17, 6.87], "O80": [1.03, 2.88, 1.0], "O81": [7.19, 2.37, 5.8], "O86": [9.02, 4.66, 6.19], "O88": [10.0, 9.45, 6.64], "O89": [6.42, 11.25, 2.94], "O91": [7.0, 7.05, 6.45], "O94": [1.51, 8.73, 2.08], "O99": [8.32, 10.97, 4.99], "O100": [0.9, 6.03, 1.77], "O102": [3.34, 12.19, 8.56], "O105": [1.47, 5.48, 11.97], "O106": [-0.27, 1.43, 8.69], "Hf108": [11.02, 4.58, 6.49]}}]}